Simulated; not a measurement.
{"formula": "W2MoMnB4", "space_group": "Pmm2", "property": "relaxed structure and formation energy", "method": {"name": "r²SCAN", "program": "our DFT code", "known_error": "On magnetic metals in our tests, it missed measured formation enthalpies by 0.08 eV per atom and volumes by 2% on average. Its competing phases and elements may have used any of our builds. Put on one zero, their energies agreed within 0.13 meV per atom in nine of ten, but about one magnetic run in fifty ended in another state."}, "notes": ["A learned potential took the relaxation's first steps, and DFT finished it. No distortion of lower symmetry was looked for, except any that an order of spins or orbitals brings, so the crystal may be unstable against one.", "The values with spin–orbit coupling rest on a further run, with no atom moved and the spins started along c. All the others leave it out. In our tests on six compounds, our DFT code and VASP differed by 0.01 eV per atom on average in the coupling's effect on the formation energy.", "The hull is built from a list of measured and predicted phases of these elements, in the same method. Most of those were relaxed by a learned potential and then loosely by DFT, which in a few left the potential's cell as it was.", "In our tests the cohesive energies of 22 transition metals missed by 0.4 eV per atom on average, and a compound carries its elements' errors in proportion.", "The states at the Fermi level are averaged over about 0.1 eV.", "A label such as W1 counts that element's sites, in the structure's order.", "Our list of phases has no other structure of this formula, so none was compared.", "r²SCAN can give a metal moments that are too large, or that the real one lacks, and can choose the wrong order."], "structure": {"cell": {"a": 3.062, "b": 3.134, "c": 8.28}, "sites": [["W", "1a", 0, 0, 0], ["W", "1b", 0, 0.5, 0.4886], ["Mo", "1c", 0.5, 0, 0.702], ["Mn", "1d", 0.5, 0.5, 0.2097], ["B", "1a", 0, 0, 0.2774], ["B", "1b", 0, 0.5, 0.792], ["B", "1c", 0.5, 0, 0.4005], ["B", "1d", 0.5, 0.5, 0.9179]], "relaxed_in": "r²SCAN", "before_relaxation": {"source": "a calculated one, made by putting other elements into a structure from the Materials Project or the Crystallography Open Database and relaxing it with the learned potential PET-OMat", "space_group": "Pmm2", "cell": {"a": 3.053, "b": 3.153, "c": 8.311}, "sites": [["W", "1a", 0, 0, 0], ["W", "1b", 0, 0.5, 0.486], ["Mo", "1c", 0.5, 0, 0.7028], ["Mn", "1d", 0.5, 0.5, 0.2099], ["B", "1a", 0, 0, 0.2758], ["B", "1b", 0, 0.5, 0.7918], ["B", "1c", 0.5, 0, 0.3965], ["B", "1d", 0.5, 0.5, 0.9191]]}}, "values": {"formation_energy_eV_per_atom": -0.44, "energy_above_hull_meV_per_atom": 8, "cohesive_energy_eV_per_atom": 6.63, "band_gap_eV": 0.0, "states_at_fermi_level_per_eV_per_atom": 0.3, "unenhanced_sommerfeld_coefficient_mJ_per_K2_per_mol_of_atoms": 0.71, "density_g_per_cm3": 11.74, "volume_Å3_per_atom": 9.93, "magnetic_order": "ferromagnetic", "kind_of_order_is_decided_in_this_method": true, "net_moment_μB_per_formula_unit": 2.66, "formation_energy_with_spin_orbit_eV_per_atom": -0.426, "band_gap_with_spin_orbit_eV": 0.0, "states_at_fermi_level_with_spin_orbit_per_eV_per_atom": 0.31, "dimensions_of_bonding": 3, "is_polar": true, "nearest_neighbours_Å": {"B–B": 1.84, "Mn–B": 2.23, "W–B": 2.29, "Mo–B": 2.31}, "neighbours": {"W1": "7 B (4 at 2.29, 1 at 2.30 and 2 at 2.33 Å), 4 Mn at 2.80 Å, 2 Mo at 2.90 Å and 4 W (2 at 3.06 and 2 at 3.13 Å)", "W2": "7 B (4 at 2.31, 2 at 2.35 and 1 at 2.51 Å), 2 Mn at 2.77 Å, 4 Mo at 2.81 Å and 4 W (2 at 3.06 and 2 at 3.13 Å)", "Mo": "7 B (4 at 2.31, 2 at 2.38 and 1 at 2.50 Å), 6 W (4 at 2.81 and 2 at 2.90 Å) and 4 Mo (2 at 3.06 and 2 at 3.13 Å)", "Mn": "7 B (2 at 2.23, 4 at 2.26 and 1 at 2.42 Å), 6 W (2 at 2.77 and 4 at 2.80 Å) and 4 Mn (2 at 3.06 and 2 at 3.13 Å)", "B1": "2 B at 1.84 Å (113° apart), 4 Mn at 2.26 Å and 3 W (1 at 2.30 and 2 at 2.35 Å)", "B2": "2 B at 1.85 Å (112° apart), 4 Mo at 2.31 Å and 3 W (2 at 2.33 and 1 at 2.51 Å)", "B3": "2 B at 1.84 Å (113° apart), 2 Mn at 2.23 Å, 4 W at 2.31 Å and 1 Mo at 2.50 Å", "B4": "2 B at 1.85 Å (112° apart), 4 W at 2.29 Å, 2 Mo at 2.38 Å and 1 Mn at 2.42 Å"}, "lowest_mixture_of_other_formulas": [{"formula": "WMnB2", "space_group": "Amm2", "share_of_atoms": 0.5, "formation_energy_eV_per_atom": -0.439, "structure_is_from": "Alexandria"}, {"formula": "WMoB2", "space_group": "I4_1md", "share_of_atoms": 0.5, "formation_energy_eV_per_atom": -0.458, "structure_is_from": "OQMD"}], "energy_above_that_mixture_meV_per_atom": 8}, "notes_on_the_results": {"notes": ["The formation energy is relative to bcc W, bcc Mo, antiferromagnetic δ-Mn (lower in r²SCAN than its usual form) and α-rhombohedral B."]}, "run_times": {"relaxation_and_ground_state": ["Our DFT code, r²SCAN single point, 9 runs (8 atoms): from 7 s (120 k-points, spin-polarised) to 21 s (640 k-points, spin-polarised, light settings) on 4 vCPUs (AMD EPYC), summing to 2.6 min.", "Our DFT code, r²SCAN single point, 18 runs (spin-polarised): from 9 s (16 atoms, 243 k-points, light settings) to 61 s (32 atoms, 256 k-points) on 16 vCPUs (AMD EPYC), summing to 5.7 min.", "Our DFT code, r²SCAN relaxation, 7 runs (spin-polarised): from 14 s (8 atoms, 432 k-points, 6 steps) to 58 s (32 atoms, 144 k-points, 5 steps) on 16 vCPUs (AMD EPYC), summing to 3.4 min.", "Our DFT code, r²SCAN single point with band energies (8 atoms, 1,024 k-points, bands at 455 k-points, spin-polarised): 22 s on 16 vCPUs (AMD EPYC).", "Our DFT code, r²SCAN single point with density of states (8 atoms, 324 k-points, 2,592-point k-mesh for the density of states, spin-polarised): 12 s on 16 vCPUs (AMD EPYC).", "Our DFT code, r²SCAN+SOC single point with density of states (8 atoms, 324 k-points, 2,592-point k-mesh for the density of states): 34 s on 16 vCPUs (AMD EPYC).", "Together these used 2.9 vCPU-hours."]}}